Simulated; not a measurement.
{"title": "SiH₂(g) → SiH₂*, at an atom of a step's edge and the lower terrace's nearest (bare Si and bare C) on otherwise H-covered 4H-SiC(000-1) with bilayer steps", "sort": "addition to dangling bonds", "process": "epitaxy on 4H-SiC from the vapour, or its doping, pretreatment or contamination", "equation": "SiH₂(g) → SiH₂*", "surface": "H-covered 4H-SiC(000-1) with bilayer steps: the face that ends in C, with a strip of the top bilayer, four zigzag chains wide, that runs along ⟨11-20⟩ and repeats every eight. The slab is two atomic layers thinner between the strips. The site is at the edge that ends in atoms with one dangling bond each. At the other edge, a top atom of Si is bonded to the lower terrace, and one of C bears two H. The terraces are far narrower than an off-axis wafer's, and only one of the polytype's two sorts of bilayer is on top. Each dangling bond bears H, except at the reacting site. The site is an atom of a step's edge and the lower terrace's nearest (Si and C), which are bare. What it costs to uncover a site isn't counted. In the equation, * marks a group on the surface.", "molecules": ["silylene"], "series": [{"series": "addition to dangling bonds, as the reaction changes (crystal: 4H-SiC; face: (000-1) with bilayer steps; cover of the other sites: H; at an atom of a step's edge and the lower terrace's nearest (bare Si and bare C))", "what_changes": "the reaction", "here": "SiH₂(g) → SiH₂*"}, {"series": "addition to dangling bonds, as the face changes (reaction: SiH₂(g) → SiH₂*; crystal: 4H-SiC; cover of the other sites: H; site: an atom of a step's edge and the lower terrace's nearest)", "what_changes": "the face", "here": "(000-1) with bilayer steps, at an atom of a step's edge and the lower terrace's nearest (bare Si and bare C)"}, {"series": "addition to dangling bonds, as the site changes (reaction: SiH₂(g) → SiH₂*; crystal: 4H-SiC; face: (000-1) with bilayer steps; cover of the other sites: H)", "what_changes": "the site", "here": "at an atom of a step's edge and the lower terrace's nearest (bare Si and bare C)"}], "method": {"slab": "The slab has 6 atomic layers, and was built at the bulk's r²SCAN+rVV10 lattice constants. Its lowest two layers are held, as is the underside's ending of H. The top's reconstruction and cover were chosen, and weren't tested against others. For this record DFT relaxed all but the 96 held atoms of the slab's 230 (Si₈₀C₈₀H₇₀), in a periodic cell of 12.30 by 21.30 Å at 90° (2.62 nm²) that is 22.5 Å high.", "dft": "Plane-wave PAW DFT in our DFT code, with a cutoff of 510 eV (around which the plane waves fade out), the single k-point (0.25, 0.25), Gaussian smearing of 0.02 eV and a dipole correction. Each gas is one molecule in a box, at the same cutoff. Structures were converged on r²SCAN+rVV10's own forces, to 0.03 eV/Å unless a doubt says otherwise, by our optimiser, in which a learned potential only chooses the next point. Each energy is then a single point with a search for lower electronic states, magnetic ones included. The values in HSE06-D3(BJ), rev-vdW-DF2 and RPBE are such single points on r²SCAN+rVV10's structures, and not those methods' own minima or saddles. RPBE has no dispersion term, so can put a state that dispersion binds, as it does a large adsorbed molecule, far too high.", "search": "Paths were searched with the potential PET-MAD (PET-MAD-S 1.6, learned from r²SCAN without spin), with D3(BJ) added. From 1 choice of reacting atoms it relaxed 99 poses with the bonds half made, tried to climb from 8 of them to saddles, and drove the bonds from 10 other starts, and found 13 paths, repeats included. DFT puts this surface lowest with opposed spins on its two bare atoms, but the potential knows no spin and searched on the closed shell's structure, so a radical's route could have been missed. One of the lowest paths was then tried in DFT. A lower path, or another reaction altogether, may exist. Any barrier between the gas and the path's start wasn't searched for in DFT.", "zero_point_terms": "They are harmonic, from the vibrations of 13 atoms at and around the reacting bonds, with all the others held. Each is for r²SCAN+rVV10's own states, and needn't suit a method whose value is between others."}, "known_errors": ["This sort of step missed our check against measurements. Against the measured activation energy of acetylene's sticking on Si(001), with zero-point terms added and the lowest of our mechanisms, r²SCAN+rVV10 was 0.50 eV too low (311% of its size). On the same structures the error was 0.48 eV (302%) in HSE06-D3(BJ), 0.41 eV (255%) in rev-vdW-DF2, 0.01 eV (6%) in RPBE. An apparent activation energy of sticking is only a rough measure of the saddle's energy from the gas.", "In 94 random steps of this kind, a second search with two to four times the tries found a path more than 0.1 eV lower, or one with no barrier, in 6, where barriers averaged 1.0 eV. Six slower ones hadn't ended, and neither search can find a mechanism that wasn't among its routes.", "On our structures, mostly of non-metals, VASP's single points repeated 133 of r²SCAN+rVV10's barriers to 0.008 eV on average (1% of their mean size), and 159 reaction energies to 0.012 eV (1%). A finer k-mesh moved such values by under 0.01 eV on average (under 1%), and by 0.17 eV at most.", "Energies are electronic ones, extrapolated to no smearing, with no zero-point, thermal or entropy terms and no spin–orbit coupling. They hold for this slab and coverage, and the slab's size wasn't varied for this case."], "doubts": ["Some of these results are doubtful; see the notes after them."], "reacting_bonds": {"site_and_mechanism": "the Si atom bridges the two sites", "bonds_to_form": ["Si231–Si19", "Si231–C42"]}, "outcome": "No barrier was found along this path. DFT followed it downhill to the reacted state. It starts 0.70 eV below the reactants apart, with the gas's nearest atom 3.1 Å from one of the surface's.", "values": [{"quantity": "barrier from the path's start to its end", "definition": "No saddle was found, in r²SCAN+rVV10. The other methods didn't test that.", "eV": {"r²SCAN+rVV10": 0.0}}, {"quantity": "reaction energy", "definition": "The energy of the path's end less that of the reactants apart. It's negative where the step releases energy. The product is the minimum in which this path ends, and may not be the lowest.", "eV": {"r²SCAN+rVV10": -5.33, "HSE06-D3(BJ)": -5.71, "rev-vdW-DF2": -5.14, "RPBE": -4.51}, "agreement": "The slab's 3 methods with dispersion agree on the sign, and span 0.57 eV, or 11% of r²SCAN+rVV10's value. RPBE, without dispersion, has the same sign as r²SCAN+rVV10.", "zero_point_term_to_add_eV": {"r²SCAN+rVV10": 0.21}}], "states": {"about": "All of these are r²SCAN+rVV10's, unless a key names another method. An atom's number is its place in the cell, and a bonded neighbour is any atom within about 1.3 times the sum of the covalent radii, which at a saddle can be a mere contact. Energies count from the surface before the step, with any arriving gas far away. Stiff vibrations are the harmonic ones above 1300 cm⁻¹, of the atoms around the reacting bonds alone. Atoms' moments are Hirshfeld's. A slab's gap and edges are those of the whole thin slab at its k-points, surface states and underside included, so they aren't the material's own. Those points omit Γ, so they can overstate even the slab's gap, and serve only to compare states. Where a molecule has no bound empty level, its LUMO is a state of its box. The dipole is the whole cell's, and is positive where its positive end is on top.", "in_order": [{"state": "the surface before the step", "is": "a minimum", "stiff_vibrations_per_cm": [3015, 3017], "bonded_neighbours_Å": {"Si19": "C2 1.87, C47 1.87, C3 1.87", "C42": "Si75 1.83, Si74 1.84, Si70 1.84"}, "bader_charges_e": {"Si19": 2.2, "C42": -2.34}, "moments_muB": {"cell": 0.0, "C42": -0.54, "Si19": 0.52}, "gap_eV": {"r²SCAN+rVV10": 0.94, "HSE06-D3(BJ)": 1.42}, "band_edges_from_the_vacuum_eV": {"r²SCAN+rVV10": {"highest_filled": -3.8, "lowest_empty": -2.86}, "HSE06-D3(BJ)": {"highest_filled": -4.03, "lowest_empty": -2.61}}, "dipole_e_Å": 2.48}, {"state": "the arriving gas", "is": "a molecule of SiH₂", "stiff_vibrations_per_cm": [2040, 2044], "bonded_neighbours_Å": {"Si231": "H233 1.52, H232 1.52"}, "bader_charges_e": {"Si231": 1.38}, "homo_lumo_gap_eV": {"r²SCAN+rVV10": 2.58, "HSE06-D3(BJ)": 3.01}}, {"state": "the path's start", "is": "no minimum, but the point from which DFT's free relaxation began, as the potential's search placed it", "energy_eV": -0.7, "lengths_Å": {"Si231–Si19": 3.67, "Si231–C42": 4.7}}, {"state": "the path's end", "is": "a minimum", "energy_eV": -5.33, "lengths_Å": {"Si231–Si19": 2.48, "Si231–C42": 1.93}, "stiff_vibrations_per_cm": [2173, 2190, 3005, 3011], "bonded_neighbours_Å": {"Si19": "C2 1.88, C47 1.88, C3 1.91, Si231 2.48", "C42": "Si75 1.89, Si70 1.90, Si74 1.91, Si231 1.93", "Si231": "H232 1.49, H233 1.49, C42 1.93, Si19 2.48"}, "bader_charges_e": {"Si19": 2.19, "C42": -2.84, "Si231": 2.02, "sum over the atoms from the gas": 0.61}, "gap_eV": {"r²SCAN+rVV10": 3.28, "HSE06-D3(BJ)": 3.88}, "dipole_e_Å": 2.43}]}, "structures": {"about": "Positions in Å of the reacting groups and the atoms that hold them, with the vacuum along +z. The slab is periodic in its plane, so two bonded atoms may be printed a cell apart. The minima and saddles are r²SCAN+rVV10's.", "the path's start": "C2 4.58 9.71 13.14; C3 7.67 9.67 13.14; Si19 6.11 8.86 12.53; C42 4.61 6.22 10.47; C47 6.14 8.87 10.65; Si70 4.61 4.43 10.02; Si74 3.06 7.10 10.01; Si75 6.16 7.10 10.01; Si231 5.56 6.28 15.08; H232 4.15 5.95 15.56; H233 5.98 4.81 15.08", "the path's end": "C2 4.56 9.73 13.11; C3 7.60 9.62 13.11; Si19 6.03 8.75 12.47; C42 4.67 6.23 10.70; C47 6.13 8.88 10.60; Si70 4.63 4.46 10.03; Si74 3.10 7.10 10.04; Si75 6.17 7.12 9.97; Si231 5.24 6.41 12.54; H232 4.23 6.06 13.57; H233 6.31 5.41 12.83"}, "notes_on_the_results": {"doubts": ["The single point of the arriving gas has a force of 0.24 eV/Å, where the run that made its structure had 0.01."]}, "run_times": ["relaxations with the learned potential PET-MAD and D3(BJ) (230 atoms): 41 s on 8 vCPUs (Intel Xeon).", "r²SCAN+rVV10 relaxation in our DFT code, with the learned potential PET-MAD choosing the steps, 4 runs (230 to 233 atoms): 83 to 1,232 s each on 16 vCPUs (AMD EPYC, Intel Xeon).", "r²SCAN+rVV10 single point in our DFT code, with a search for lower electronic states, 6 runs (230 to 233 atoms): 163 to 528 s each on 16 vCPUs (AMD EPYC, Intel Xeon).", "search for the step's paths with the learned potential PET-MAD and D3(BJ) (233 atoms): 3,487 s on 16 vCPUs (AMD EPYC).", "r²SCAN+rVV10 relaxation of a molecule in our DFT code, with the learned potential PET-MAD choosing the steps (3 atoms): 16 s on 8 vCPUs (AMD EPYC).", "r²SCAN+rVV10 single point of a molecule in our DFT code, with a search for lower electronic states (3 atoms): 55 s on 8 vCPUs (AMD EPYC).", "r²SCAN+rVV10 search for saddles and their ends in our DFT code, with the learned potential PET-MAD choosing the steps (233 atoms): 2,411 s on 16 vCPUs (Intel Xeon).", "rev-vdW-DF2 single point of a molecule in our DFT code, with a search for lower electronic states (3 atoms): 14 s on 8 vCPUs (AMD EPYC).", "RPBE single point of a molecule in our DFT code, with a search for lower electronic states (3 atoms): 8 s on 8 vCPUs (AMD EPYC).", "HSE06-D3(BJ) single point of a molecule in our DFT code, with a search for lower electronic states (3 atoms): 20 s on 8 vCPUs (AMD EPYC).", "rev-vdW-DF2 single point in our DFT code, with a search for lower electronic states, 2 runs (230 to 233 atoms): 123 to 213 s each on 16 vCPUs (AMD EPYC).", "RPBE single point in our DFT code, with a search for lower electronic states, 2 runs (230 to 233 atoms): 102 to 167 s each on 16 vCPUs (AMD EPYC).", "HSE06-D3(BJ) single point in our DFT code, with a search for lower electronic states, 2 runs (230 to 233 atoms): 27 to 34 s each on one H200.", "r²SCAN+rVV10 force constants by finite differences in our DFT code, 2 runs (230 to 233 atoms): 1,351 to 3,460 s each on 16 vCPUs (AMD EPYC, Intel Xeon).", "r²SCAN+rVV10 force constants by finite differences in our DFT code (3 atoms): 43 s on 8 vCPUs (AMD EPYC)."]}